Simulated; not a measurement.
{"formula": "Pd5Te6", "space_group": "C2/m", "property": "orbital make-up of the electronic states", "method": {"name": "r²SCAN, with Löwdin's projections of the states", "program": "our DFT code", "known_error": "In our tests on 61 crystals, our DFT code and VASP agreed within 0.05 eV on a centre and 1 point on a share nine times in ten, but another choice of orbitals often changes a share by 10 to 60% of itself, and typically moves a centre by 0.1 eV, or by 0.3 for an early metal's d and 0.7 for a metal's p."}, "notes": ["Our DFT code projects the states on free atoms' orbitals, made orthogonal by Löwdin's method, and our own script averages over energy, so counts and shares are approximate.", "A shell's centre is the mean energy of the middle 80% of its filled states, over all its element's atoms, and its marks are the means around their 10% and 90% points. Its count includes its share of the bonds, so a formally empty shell has one too.", "Energies are from the Fermi level, and states are counted down to −12 eV, or −17 for Te 5s and Te 5p. A shell may have gaps between its marks, so its centre is a mean and needn't be a level. Weight in a distant band can pull a mark far out, and the centre too.", "Densities of states are of both spins, and are converged to about 5%, except beside narrow peaks and in dips. Those at the Fermi level are averaged over about 0.1 eV, so beside a steep edge they take in its tail.", "The rest of the states lies in shells that aren't named, such as most elements' outer s, or in no orbital, as between the atoms. Most metals' empty p shells aren't projected on, so their neighbours' counts and shares take in part of that weight.", "These states are calculated without spin–orbit coupling, which would split Te 5p."], "values": {"filled_shells": {"Pd 4d": {"electrons_per_atom": 9.2, "centre_eV": -3.16, "lower_mark_eV": -4.9, "upper_mark_eV": -1.6}, "Te 5s": {"electrons_per_atom": 1.8, "centre_eV": -11.64, "lower_mark_eV": -12.5, "upper_mark_eV": -6.6}, "Te 5p": {"electrons_per_atom": 4.1, "centre_eV": -3.39, "lower_mark_eV": -5.5, "upper_mark_eV": -0.6}}, "states_at_the_fermi_level_per_eV_per_atom": 0.62, "mean_states_per_eV_per_atom_in_ranges_from_the_fermi_level": {"−1.5 to 0 eV": 0.65, "−0.3 to 0 eV": 0.58, "0 to 0.3 eV": 0.59, "0 to 1.5 eV": 0.51}, "shares_at_the_fermi_level_percent": {"Te 5p": 62, "Pd 4d": 29, "Te 5s": 3, "the rest": 6}, "states_at_the_fermi_level_per_eV_per_atom_of_its_element": {"Pd 4d": 0.39, "Te 5s": 0.037, "Te 5p": 0.71}}, "structure": {"cell": {"a": 6.921, "b": 11.769, "c": 6.808, "beta": 109.24}, "sites": [["Pd", "2a", 0, 0, 0], ["Pd", "4g", 0, 0.338, 0], ["Pd", "4h", 0, 0.1716, 0.5], ["Te", "4i", 0.2378, 0, 0.7619], ["Te", "8j", 0.2319, 0.1764, 0.2401]], "relaxed_in": "r²SCAN", "starting_structure": "a calculated one from the Alexandria database"}, "ground_state": {"method": "r²SCAN", "program": "our DFT code", "energy_above_hull_meV_per_atom": 76, "magnetic_order": "none"}, "notes_on_the_results": {"notes": ["Within 1.5 eV of the Fermi level the density of states, per eV and atom and averaged over about 0.1 eV, is highest (0.96) at the lower end of that range. Within 1.5 eV of the Fermi level it is lowest (0.46) at +1.05 eV."]}, "run_times": {"this_property": ["Our DFT code, r²SCAN single point with density of states (11 atoms, 6×6×6 k-mesh, 1,440-point k-mesh for the density of states): 58 s on 16 vCPUs (AMD EPYC)."]}}